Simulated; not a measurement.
{"formula": "NaCu3MnS4", "space_group": "P-43m", "property": "orbital make-up of the electronic states", "method": {"name": "r²SCAN, with Löwdin's projections of the states", "program": "our DFT code", "known_error": "In our tests on 61 crystals, our DFT code and VASP agreed within 0.05 eV on a centre and 1 point on a share nine times in ten, but another choice of orbitals often changes a share by 10 to 60% of itself, and typically moves a centre by 0.1 eV, or by 0.3 for an early metal's d and 0.7 for a metal's p."}, "notes": ["Our DFT code projects the states on free atoms' orbitals, made orthogonal by Löwdin's method, and our own script averages over energy, so counts and shares are approximate.", "A shell's centre is the mean energy of the middle 80% of its filled states, over all its element's atoms, and its marks are the means around their 10% and 90% points. Its count includes its share of the bonds, so a formally empty shell has one too.", "Energies are from the Fermi level, and states are counted down to −12 eV, or −17 for S 3p. A shell may have gaps between its marks, so its centre is a mean and needn't be a level. Weight in a distant band can pull a mark far out, and the centre too.", "Densities of states are of both spins, and are converged to about 5%, except beside narrow peaks and in dips. Those at the Fermi level are averaged over about 0.1 eV, so beside a steep edge they take in its tail.", "The rest of the states lies in shells that aren't named, such as most elements' outer s, or in no orbital, as between the atoms. Most metals' empty p shells aren't projected on, so their neighbours' counts and shares take in part of that weight.", "The remaining notes are on the crystal's structure and ground state.", "r²SCAN can give a metal moments that are too large, or that the real one lacks, and can choose the wrong order."], "caution": "The crystal's structure or ground state is in some doubt; see the notes after the results.", "values": {"filled_shells": {"Cu 3d": {"electrons_per_atom": 9.7, "centre_eV": -2.4, "lower_mark_eV": -4.3, "upper_mark_eV": -1.2}, "Mn 3d": {"electrons_per_atom": 5.5, "centre_eV": -3.2, "lower_mark_eV": -5.4, "upper_mark_eV": -0.8}, "S 3p": {"electrons_per_atom": 4.9, "centre_eV": -3.97, "lower_mark_eV": -5.6, "upper_mark_eV": -0.9}}, "states_at_the_fermi_level_per_eV_per_atom": 0.36, "mean_states_per_eV_per_atom_in_ranges_from_the_fermi_level": {"−1.5 to 0 eV": 0.67, "−0.3 to 0 eV": 0.39, "0 to 0.3 eV": 0.56, "0 to 1.5 eV": 0.15}, "shares_at_the_fermi_level_percent": {"S 3p": 48, "Mn 3d": 24, "Cu 3d": 22, "the rest": 6}, "states_at_the_fermi_level_per_eV_per_atom_of_its_element": {"Cu 3d": 0.23, "Mn 3d": 0.79, "S 3p": 0.39}}, "structure": {"cell": {"a": 5.572}, "sites": [["Na", "1a", 0, 0, 0], ["Cu", "3c", 0, 0.5, 0.5], ["Mn", "1b", 0.5, 0.5, 0.5], ["S", "4e", 0.2704, 0.2704, 0.2704]], "relaxed_in": "r²SCAN", "starting_structure": "a calculated one, made by putting other elements into a structure from the Materials Project or the Crystallography Open Database and relaxing it with the learned potential PET-OMat"}, "ground_state": {"method": "r²SCAN", "program": "our DFT code", "energy_above_hull_meV_per_atom": 65, "magnetic_order": "ferromagnetic"}, "notes_on_the_results": {"notes": ["Within 1.5 eV of the Fermi level the density of states, per eV and atom and averaged over about 0.1 eV, is highest (1.15) at −0.80 eV. It stays above half of that from −2.73 to −0.58 eV, which reaches beyond those 1.5 eV. Unaveraged, it is under 0.002, as in a gap or a very light band, from about +0.62 to +1.62 eV.", "The remaining notes are on the crystal's structure and ground state.", "The Mn ions lie on a symmetry axis and, by a rough count from the net moment, may have their d level partly filled. Uniform strains that split it led to no clearly lower state, but no run started from a Jahn–Teller distortion that alternates from ion to ion. So r²SCAN could have missed a gap that needs such a distortion, or an order of the orbitals or charges."]}, "run_times": {"this_property": ["Our DFT code, r²SCAN single point with density of states (9 atoms, 7×7×7 k-mesh, 12×12×12 k-mesh for the density of states, spin-polarised): 43 s on 16 vCPUs (Intel Xeon)."]}}